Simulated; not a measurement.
{"material": "amorphous SiO₂/largely crystalline HfO₂ with an oxide layer of 50% Ga and 50% Ta", "family": "dipole layers between amorphous silica and largely crystalline hafnia", "design": {"dopant": "Ta", "codopant": "Ga", "share": 50}, "added_cations_1e14_per_cm2": {"Ga": 3.63, "Ta": 3.63}, "method": "Learned potentials made this structure. NEP89 quenched the two films, and PET-MAD relaxed them, and then, with every mass set to 25 u, melted the middle of the stack at 5000 K, held it at 3200 K for 4.5 ps, cooled it to 1400 K in 9 ps and then to 100 K, and relaxed it. r²SCAN at 500 eV (PAW, Γ point, dipole correction) then relaxed it for up to 12 steps, towards 0.12 eV/Å. Atoms tagged 0 stayed where the potentials put them, and those tagged 2 moved as one body. The undoped stacks' and crystalline oxides' values were calculated beforehand in the DFT code, with the same PAW files. A threshold shift is the vacuum step of a blank, which is the same stack with a layer of HfO₂, less this stack's.", "check_against_measurements": "This method missed its check: for six elements, differences between mean shifts were 0.32 V off, where 0.25 was allowed and predicting no change gives 0.44. That supports a large change's direction, and not its size. The other quantities are unchecked. No measured shift was compared for Ga.", "limits": "There is no silicon channel, gate metal or fixed charge, and the layer was put at the interface by hand. The potentials have no explicit long-range electrostatics. PET-MAD's energies favour large dipoles more than r²SCAN's do, so it probably exaggerates differences between layers. The slab's free faces can set its gap. The melt's height is fixed by an assumed volume for each oxide, which the added thickness mostly repeats.", "note": "This is one small glass. Its step scatters from glass to glass by 0.6 to 1.2 V, depending on the layer, so only the mean of many is a prediction. A state's shares are as the DFT code divides it among the atoms, and another division would give other shares.", "zero_of_the_shifts": "The blank only adds HfO₂ to HfO₂, which should shift nothing, yet its vacuum step lies 0.26 ± 0.05 V from that of the stack with no layer, for an unknown cause. So the zero of these shifts is unsure by about that much, and those from the blank were mostly more negative than the measured ones.", "threshold_shift_of_all_cells_V": {"mean": 0.022, "standard_error": 0.058, "cells": 127, "mean_from_the_stack_with_no_layer": 0.29}, "r2SCAN": {"vacuum_step_hafnia_less_silica_eV": -1.161, "slab_gap_eV": 3.988, "highest_filled_state_shares": {"O": 0.96, "Si": 0.0, "Hf": 0.02, "Ta": 0.01, "Ga": 0.0}, "lowest_empty_state_shares": {"O": 0.35, "Si": 0.01, "Hf": 0.18, "Ta": 0.42, "Ga": 0.04}, "threshold_shift_V": -0.129, "largest_force_left_eV_per_angstrom": 0.073, "dopants": {"Ga": {"effective_coordination_number": 3.67, "oxygen_bond_angstrom": 1.834, "share_of_its_oxygens_on_Si": 0.62, "share_of_its_oxygens_on_Hf": 0.31}, "Ta": {"effective_coordination_number": 5.18, "oxygen_bond_angstrom": 1.951, "share_of_its_oxygens_on_Si": 0.1, "share_of_its_oxygens_on_Hf": 0.81}}, "Si_O_Si_bridges": 42, "oxygens_on_one_Si": 12, "O_O_bonds": 0}, "structure_from_the_learned_potentials": {"cell_angstrom": [10.5, 10.5, 29.0], "elements": "O Si O Si O O O Si Si Si Si O O O O O O O Si O O O O O O O O Si Si O O O Si Si Si Si O O O O O Si O Si Si O O Si O O O Si Si Si O O Si O O O O O O O O O O Si Si O O Si O O O Hf Hf O O O O Hf Hf O O Hf O O O Hf Hf O Hf O O O O O O Hf Hf Hf O Hf Hf O O O O O O O O O Hf Hf Hf O O O O Hf Hf O O O Hf O O Hf O Hf Hf O Hf O O O O Hf O O O O O O O Ta Ga O O O O O O O Ta O Ta Ga O O O O O Ta Ga Ga", "tags": "000111001000100001110011001000101100001100001110000111111100111110111110122111221122221221111121112222111211111111122221222222111121212122122222111111111111111111111111", "positions_angstrom": [[5.39, 8.342, 5.709], [2.246, 3.444, 5.793], [2.34, 6.485, 7.777], [3.576, 8.908, 10.735], [9.198, 5.216, 10.615], [6.691, 1.442, 12.421], [1.194, 2.421, 5.076], [0.856, 8.887, 6.292], [7.814, 4.605, 9.977], [4.861, 2.137, 6.408], [2.404, 6.354, 6.148], [0.125, 1.775, 7.401], [10.385, 8.039, 12.156], [1.341, 10.381, 5.854], [5.27, 7.155, 8.025], [6.27, 3.005, 6.42], [5.158, 4.375, 8.268], [3.249, 3.745, 9.877], [2.0, 0.958, 10.884], [6.652, 4.917, 15.937], [3.773, 2.955, 5.501], [7.704, 4.504, 8.304], [9.208, 10.258, 12.97], [3.69, 4.372, 12.448], [3.962, 6.274, 5.779], [1.108, 8.76, 7.889], [2.537, 8.034, 9.899], [6.443, 4.4, 7.272], [5.823, 9.786, 6.323], [7.312, 9.922, 5.734], [7.292, 0.512, 10.037], [1.628, 7.661, 5.553], [4.695, 4.15, 13.724], [6.822, 1.846, 10.815], [0.986, 2.712, 8.381], [5.941, 8.342, 8.88], [6.418, 5.698, 6.28], [5.719, 9.681, 7.952], [3.282, 0.006, 10.54], [0.981, 10.493, 11.685], [4.353, 1.982, 7.959], [0.433, 1.247, 5.897], [5.031, 0.62, 5.849], [8.786, 10.09, 6.287], [10.139, 9.596, 11.816], [5.077, 8.562, 10.24], [3.618, 0.188, 13.324], [1.553, 7.498, 8.791], [9.752, 8.802, 6.024], [9.444, 0.815, 5.435], [1.853, 4.984, 5.458], [2.64, 3.789, 11.39], [0.212, 5.113, 10.086], [3.313, 9.148, 13.662], [9.503, 9.672, 10.336], [2.316, 2.255, 11.823], [6.048, 8.528, 14.412], [5.393, 2.406, 10.291], [0.121, 3.906, 9.028], [8.699, 10.322, 7.902], [6.29, 10.2, 14.219], [7.504, 8.404, 9.278], [4.79, 2.635, 14.262], [0.429, 6.585, 9.471], [1.459, 1.64, 9.513], [2.088, 3.343, 7.392], [1.296, 4.741, 11.255], [8.245, 9.873, 9.374], [4.529, 3.127, 9.104], [6.711, 5.577, 10.657], [7.844, 3.065, 10.554], [5.295, 6.881, 6.423], [1.11, 9.443, 18.317], [7.775, 0.594, 23.92], [7.446, 9.344, 22.107], [4.989, 5.927, 19.726], [8.03, 0.759, 14.133], [0.818, 7.632, 20.223], [10.215, 0.599, 23.869], [4.918, 9.35, 21.911], [3.077, 2.582, 19.172], [2.129, 4.189, 18.445], [1.084, 4.094, 22.396], [2.524, 4.093, 23.922], [4.965, 7.599, 23.869], [8.92, 5.844, 23.496], [8.815, 4.199, 19.889], [7.774, 4.094, 23.924], [2.197, 2.344, 22.108], [9.859, 2.5, 19.78], [7.695, 7.742, 17.539], [3.838, 0.331, 19.538], [9.63, 2.288, 16.401], [6.215, 4.57, 13.282], [2.524, 0.593, 23.922], [6.435, 9.442, 18.219], [7.994, 0.82, 16.211], [8.802, 0.565, 19.748], [7.447, 2.345, 22.109], [3.669, 5.843, 23.497], [3.67, 9.342, 23.496], [6.334, 4.096, 22.397], [6.112, 6.448, 18.047], [9.864, 5.842, 19.89], [9.985, 9.284, 19.647], [2.196, 9.344, 22.107], [5.76, 4.108, 20.219], [6.089, 7.548, 20.367], [9.118, 6.665, 16.691], [1.672, 4.528, 16.512], [0.635, 5.826, 18.304], [0.824, 0.652, 20.24], [6.851, 8.088, 15.723], [8.801, 7.499, 19.453], [5.037, 2.243, 19.667], [1.083, 0.594, 22.396], [8.92, 2.345, 23.497], [10.215, 4.099, 23.866], [10.169, 2.351, 21.912], [8.918, 9.456, 17.839], [7.775, 7.594, 23.921], [1.084, 7.594, 22.394], [8.92, 9.344, 23.496], [2.524, 7.593, 23.92], [10.168, 9.353, 21.91], [10.168, 5.853, 21.911], [5.184, 9.334, 19.828], [1.111, 7.71, 16.576], [6.048, 1.718, 18.044], [2.165, 7.406, 18.464], [2.197, 5.843, 22.107], [2.134, 0.81, 18.708], [6.334, 7.594, 22.396], [8.63, 2.339, 18.068], [6.333, 0.594, 22.395], [0.662, 2.344, 18.019], [7.447, 5.843, 22.11], [10.215, 7.599, 23.867], [3.706, 8.13, 19.419], [3.669, 2.343, 23.498], [4.919, 2.35, 21.913], [4.964, 4.098, 23.869], [4.965, 0.596, 23.868], [4.918, 5.853, 21.912], [0.865, 4.006, 20.193], [2.554, 0.214, 16.74], [3.325, 8.382, 12.243], [4.94, 5.545, 16.597], [5.114, 1.088, 13.452], [1.885, 9.146, 14.444], [6.234, 0.644, 20.313], [8.491, 2.646, 14.436], [10.477, 0.5, 15.684], [4.166, 5.131, 14.888], [2.971, 5.71, 19.477], [4.434, 8.458, 14.612], [1.203, 9.641, 16.129], [3.598, 6.818, 17.073], [0.291, 5.818, 16.196], [9.957, 6.674, 13.16], [9.57, 4.265, 15.911], [8.461, 5.71, 13.372], [0.614, 6.151, 14.379], [6.484, 7.743, 13.067], [4.342, 4.319, 17.838], [7.558, 0.572, 18.164], [7.9, 4.446, 14.728], [6.827, 6.083, 12.411]]}, "structure_after_r2SCAN": {"cell_angstrom": [10.5, 10.5, 29.0], "elements": "O Si O Si O O O Si Si Si Si O O O O O O O Si O O O O O O O O Si Si O O O Si Si Si Si O O O O O Si O Si Si O O Si O O O Si Si Si O O Si O O O O O O O O O O Si Si O O Si O O O Hf Hf O O O O Hf Hf O O Hf O O O Hf Hf O Hf O O O O O O Hf Hf Hf O Hf Hf O O O O O O O O O Hf Hf Hf O O O O Hf Hf O O O Hf O O Hf O Hf Hf O Hf O O O O Hf O O O O O O O Ta Ga O O O O O O O Ta O Ta Ga O O O O O Ta Ga Ga", "tags": "000111001000100001110011001000101100001100001110000111111100111110111110122111221122221221111121112222111211111111122221222222111121212122122222111111111111111111111111", "positions_angstrom": [[5.39, 8.342, 5.709], [2.246, 3.444, 5.793], [2.34, 6.485, 7.777], [3.568, 8.923, 10.72], [9.195, 5.23, 10.61], [6.671, 1.529, 12.389], [1.194, 2.421, 5.076], [0.856, 8.887, 6.292], [7.797, 4.661, 9.966], [4.861, 2.137, 6.408], [2.404, 6.354, 6.148], [0.125, 1.775, 7.401], [10.385, 8.152, 12.065], [1.341, 10.381, 5.854], [5.27, 7.155, 8.025], [6.27, 3.005, 6.42], [5.158, 4.375, 8.268], [3.211, 3.8, 9.827], [2.03, 1.005, 10.885], [6.718, 5.036, 15.83], [3.773, 2.955, 5.501], [7.704, 4.504, 8.304], [9.2, 10.334, 12.974], [3.699, 4.483, 12.378], [3.962, 6.274, 5.779], [1.108, 8.76, 7.889], [2.524, 8.032, 9.908], [6.443, 4.4, 7.272], [5.823, 9.786, 6.323], [7.312, 9.922, 5.734], [7.221, 0.584, 9.982], [1.628, 7.661, 5.553], [4.718, 4.281, 13.645], [6.772, 1.908, 10.786], [0.986, 2.712, 8.381], [5.941, 8.342, 8.88], [6.418, 5.698, 6.28], [5.719, 9.681, 7.952], [3.271, 0.016, 10.51], [0.976, 10.6, 11.699], [4.353, 1.982, 7.959], [0.433, 1.247, 5.897], [5.031, 0.62, 5.849], [8.786, 10.09, 6.287], [10.131, 9.715, 11.799], [5.063, 8.564, 10.227], [3.628, 0.269, 13.251], [1.553, 7.498, 8.791], [9.752, 8.802, 6.024], [9.444, 0.815, 5.435], [1.853, 4.984, 5.458], [2.647, 3.853, 11.356], [0.202, 5.12, 10.073], [3.314, 9.24, 13.624], [9.468, 9.839, 10.34], [2.378, 2.312, 11.798], [6.046, 8.656, 14.347], [5.326, 2.452, 10.304], [0.121, 3.906, 9.028], [8.699, 10.322, 7.902], [6.288, 10.322, 14.194], [7.497, 8.45, 9.306], [4.783, 2.769, 14.197], [0.412, 6.587, 9.444], [1.481, 1.66, 9.508], [2.088, 3.343, 7.392], [1.28, 4.766, 11.248], [8.205, 9.938, 9.375], [4.492, 3.147, 9.089], [6.724, 5.696, 10.589], [7.788, 3.13, 10.547], [5.295, 6.881, 6.423], [1.178, 9.613, 18.208], [7.827, 0.779, 23.781], [7.499, 9.529, 21.968], [5.041, 6.117, 19.598], [8.021, 0.908, 14.063], [0.876, 7.802, 20.091], [10.268, 0.784, 23.73], [4.97, 9.536, 21.772], [3.138, 2.756, 19.057], [2.201, 4.355, 18.31], [1.136, 4.279, 22.257], [2.576, 4.278, 23.783], [5.017, 7.784, 23.73], [8.972, 6.029, 23.357], [8.889, 4.364, 19.757], [7.827, 4.279, 23.785], [2.249, 2.529, 21.969], [9.939, 2.669, 19.647], [7.765, 7.904, 17.437], [3.918, 0.517, 19.403], [9.72, 2.46, 16.275], [6.231, 4.685, 13.176], [2.577, 0.778, 23.783], [6.508, 9.618, 18.081], [8.049, 0.969, 16.11], [8.875, 0.734, 19.623], [7.499, 2.531, 21.97], [3.721, 6.029, 23.358], [3.722, 9.528, 23.357], [6.386, 4.281, 22.258], [6.203, 6.594, 17.936], [9.932, 6.002, 19.756], [10.046, 9.45, 19.52], [2.249, 9.529, 21.968], [5.824, 4.296, 20.085], [6.159, 7.736, 20.226], [9.18, 6.823, 16.588], [1.711, 4.662, 16.377], [0.708, 5.978, 18.175], [0.898, 0.836, 20.104], [6.868, 8.179, 15.63], [8.864, 7.667, 19.34], [5.1, 2.438, 19.521], [1.135, 0.779, 22.257], [8.973, 2.53, 23.358], [10.268, 4.285, 23.727], [10.222, 2.536, 21.773], [9.005, 9.615, 17.71], [7.827, 7.779, 23.782], [1.136, 7.78, 22.255], [8.972, 9.529, 23.357], [2.576, 7.778, 23.781], [10.22, 9.538, 21.771], [10.22, 6.038, 21.772], [5.252, 9.514, 19.69], [1.172, 7.857, 16.479], [6.118, 1.918, 17.904], [2.238, 7.566, 18.362], [2.249, 6.028, 21.968], [2.214, 0.986, 18.58], [6.386, 7.779, 22.257], [8.717, 2.507, 17.934], [6.386, 0.779, 22.256], [0.745, 2.514, 17.889], [7.499, 6.028, 21.971], [10.268, 7.784, 23.728], [3.775, 8.298, 19.308], [3.722, 2.528, 23.359], [4.971, 2.535, 21.774], [5.017, 4.283, 23.73], [5.017, 0.781, 23.729], [4.97, 6.038, 21.773], [0.928, 4.185, 20.061], [2.627, 0.349, 16.625], [3.325, 8.426, 12.235], [5.029, 5.694, 16.491], [5.096, 1.198, 13.442], [1.877, 9.264, 14.372], [6.316, 0.828, 20.157], [8.532, 2.786, 14.314], [10.554, 0.698, 15.569], [4.217, 5.293, 14.794], [3.023, 5.869, 19.367], [4.438, 8.58, 14.591], [1.231, 9.811, 16.058], [3.682, 6.955, 17.003], [0.359, 5.984, 16.081], [9.984, 6.783, 13.062], [9.624, 4.43, 15.768], [8.462, 5.878, 13.298], [0.672, 6.305, 14.259], [6.45, 7.881, 12.985], [4.409, 4.47, 17.722], [7.615, 0.757, 18.059], [7.96, 4.576, 14.62], [6.822, 6.222, 12.342]]}, "run_times": ["melt and quench of 2 cells with the learned potential PET-MAD, 64 runs (168 atoms): 1,980 to 5,431 s each on 4 vCPUs (AMD EPYC, Intel Xeon).", "r²SCAN relaxation, 128 runs (168 atoms): 87 to 1,129 s each on 16 vCPUs (AMD EPYC, Intel Xeon).", "HSE06 single point, 4 runs (168 atoms): 411 to 964 s each on 16 vCPUs (AMD EPYC, Intel Xeon)."]}